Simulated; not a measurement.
{"formula": "CaNiPt3O8", "space_group": "R-3m", "property": "lattice thermal conductivity", "of": {"temperature_K": 600}, "method": {"name": "the phonons' Boltzmann equation with three-phonon, four-phonon and isotope scattering but none by spins, and wave-like tunnelling between branches, on forces from r²SCAN+U", "program": "The DFT code, phono3py 4.13 and FourPhonon 1.3, with our own scripts for the force constants", "known_error": "In our test of r²SCAN near 300 K on 44 crystals that are bonded in three dimensions, it lay typically 13% above single crystals' measured values and 50% above polycrystals', and one in ten was off by a factor of 2. None of those was a metal or a magnet, or held hydrogen."}, "notes": ["Ni and Pt are ordered here on sites with like surroundings, over which a real sample may mix them at random. The conductivity is the ordered model's. Scattering by disorder is left out, so the disordered alloy's may be several times lower, above all where it mixes unlike masses.", "The conductivity is a mean over directions, for the perfect lattice as it is at 0 K, whether or not that survives to this temperature.", "The force constants were fitted to the forces in 46 randomly displaced supercells, with Born charges found by perturbation theory with PBEsol+U, on the crystal as relaxed in that, with a U of 6.2 eV on Ni.", "The strongest bonds set the cubic forces' share, which says little of a loosely held atom.", "The carriers' medians are weighted by the heat that each mode carries, and that of the free path needn't be the product of the other two. These medians follow whichever modes still carry the heat, so more scattering can raise them.", "The carriers' speed along a direction is only its part that way, and the figures that name no direction are of the mean.", "Branches are counted from the lowest at each wavevector.", "The phonons' mesh has 729 wavevectors, and a listed mode's share of the heat is that of all its equivalent wavevectors together. The modes nearest Γ also stand for the longer waves that the mesh misses, so their shares, and those of the lowest frequencies, depend on the mesh.", "Tunnelling between branches is in the conductivity, and is left out of the shares of the heat and of the medians.", "An element's sites are numbered in the order in which the structure lists them.", "The heat capacity and the diffusivity too are the vibrations' alone.", "Wavevectors q are in the reciprocal axes of the conventional cell.", "The values leave out spin–orbit coupling.", "The remaining notes are on the crystal's structure and ground state.", "In our tests on oxides of divalent Mn or Ni, the gap in r²SCAN with a U was mostly too narrow, by up to 1.8 eV.", "r²SCAN+U can choose the wrong magnetic order, or give one to a crystal that really has none."], "values": {"conductivity_W_per_m_K": 9.9, "conductivity_by_axis_W_per_m_K": {"a": 14, "b": 14, "c": 2.1}, "isotopically_pure_conductivity_W_per_m_K": 10, "conductivity_in_100_nm_grains_W_per_m_K": 6.4, "conductivity_by_axis_within_one_100_nm_grain_W_per_m_K": {"a": 8.9, "b": 8.9, "c": 1.4}, "frequency_below_which_heat_is_carried_in_100_nm_grains_cm-1": {"50%": 83, "90%": 228}, "percent_of_heat_by_the_lowest_three_branches_in_100_nm_grains": 70, "lattice_thermal_diffusivity_mm2_per_s": 3.6, "isochoric_heat_capacity_MJ_per_m3_K": 2.77, "heat_carriers": {"median_free_path_nm": 45, "median_speed_km_per_s": 3.3, "median_lifetime_ps": 12, "percent_of_heat_capacity_that_carries_half_the_heat": 1.2}, "heat_carriers_along_the_best_direction": {"median_speed_km_per_s": 2.9, "median_lifetime_ps": 11, "percent_of_heat_capacity_that_carries_half_the_heat": 0.69}, "heat_carriers_along_the_worst_direction": {"median_speed_km_per_s": 1.4, "median_lifetime_ps": 19, "percent_of_heat_capacity_that_carries_half_the_heat": 0.24}, "frequency_below_which_heat_is_carried_cm-1": {"50%": 69, "90%": 158}, "percent_of_heat_by_frequency_cm-1": {"0 to 50": 36, "50 to 100": 35, "100 to 150": 18, "150 to 200": 4, "200 to 250": 2, "250 to 300": 1, "300 to 350": 0, "over 350": 5}, "percent_of_heat_by_branch": {"1": 12, "2": 28, "3": 39, "4": 5, "5": 2, "6": 2, "7 to 39": 11}, "modes_that_carry_the_most_heat": [{"branch": 3, "at": "q = (1/9, 0, 0)", "equivalent_wavevectors": 6, "frequency_cm-1": 40, "speed_km_per_s": 5.7, "lifetime_ps": 67, "percent_of_heat": 7.7}, {"branch": 2, "at": "q = (1/9, 0, 0)", "equivalent_wavevectors": 6, "frequency_cm-1": 23, "speed_km_per_s": 3.4, "lifetime_ps": 100, "percent_of_heat": 4.1}, {"branch": 3, "at": "q = (1/9, 0, 1/3)", "equivalent_wavevectors": 6, "frequency_cm-1": 42, "speed_km_per_s": 5.2, "lifetime_ps": 35, "percent_of_heat": 3.0}, {"branch": 2, "at": "q = (0, 1/9, 1/3)", "equivalent_wavevectors": 6, "frequency_cm-1": 25, "speed_km_per_s": 3.0, "lifetime_ps": 95, "percent_of_heat": 2.8}, {"branch": 3, "at": "q = (1/9, 1/9, 1/3)", "equivalent_wavevectors": 12, "frequency_cm-1": 69, "speed_km_per_s": 5.4, "lifetime_ps": 17, "percent_of_heat": 2.6}, {"branch": 3, "at": "q = (0, 1/9, 1/3)", "equivalent_wavevectors": 6, "frequency_cm-1": 43, "speed_km_per_s": 5.2, "lifetime_ps": 21, "percent_of_heat": 1.9}, {"branch": 3, "at": "q = (1/9, 1/9, 0)", "equivalent_wavevectors": 6, "frequency_cm-1": 68, "speed_km_per_s": 5.6, "lifetime_ps": 20, "percent_of_heat": 1.7}, {"branch": 2, "at": "q = (1/9, 1/9, 1/3)", "equivalent_wavevectors": 12, "frequency_cm-1": 42, "speed_km_per_s": 3.3, "lifetime_ps": 27, "percent_of_heat": 1.6}], "heat_capacity_weighted_anharmonic_linewidth_percent_of_frequency": 2.3, "cubic_forces_at_classical_thermal_displacements_percent_of_harmonic": 19, "four_phonon_percent_of_heat_carrying_phonons_scattering": 9, "tunnelling_percent_of_conductivity": 4}, "structure": {"cell": {"a": 6.175, "c": 16.237}, "sites": [["Ca", "3a", 0, 0, 0], ["Ni", "3b", 0, 0, 0.5], ["Pt", "9d", 0.5, 0, 0.5], ["O", "6c", 0, 0, 0.2259], ["O", "18h", 0.1607, 0.8393, 0.1036]], "relaxed_in": "r²SCAN+U (U = 2.4 eV on Ni)", "starting_structure": "a calculated one, made by putting other elements into a structure from the Materials Project or the Crystallography Open Database and relaxing it with the learned potential PET-OMat"}, "ground_state": {"method": "r²SCAN+U", "program": "dft", "energy_above_hull_meV_per_atom": 13, "magnetic_order": "antiferromagnetic"}, "notes_on_the_results": {"notes": ["The forces are those of the antiferromagnetic state that was calculated, at 0 K. Its spins then have less symmetry than the crystal, so the fit averages the force constants over their domains, and misses the harmonic forces by 1.1%. Heat that the spins carry is left out, and so is their scattering of phonons. That scattering would lower the lattice's part, above all where the spins are disordered. In our test at 300 K, MnF₂, MnO and MnTe, and NiO and Fe₂O₃ with a U, came out at 0.7 to 1.4 times their measured conductivities, but Cr₂O₃ at 3.4 times.", "The conductivity would be 11% higher without four-phonon scattering, and unchanged in the relaxation-time approximation.", "Our own correction for the longest sound waves, which phono3py's mesh samples poorly, gives 10% of the conductivity.", "The grains' walls are taken to scatter every phonon. The conductivity in grains includes 0.44 W/(m K) of tunnelling, which was calculated again with the walls' scattering added to the modes' widths. The values by axis within one grain include tunnelling.", "Tunnelling isn't calculated again for the mean values without four-phonon scattering and with one isotope of each element, but is held at 0.43 W/(m K).", "By the fitted force constants, the lowest optical mode at Γ is 128 cm⁻¹, with 53% of its kinetic energy on Pt and 41% on Ca; and the lowest mode of the waves that double the cell, at q = (0, 0, 3/2), is 37 cm⁻¹, moving the atoms mostly perpendicular to c, with 78% of its kinetic energy on Pt and 15% on O (11% on O2). Under 40 cm⁻¹ the fit can be off by tens of cm⁻¹, and can hide a weak instability. A mode can be low because its atoms are heavy, so these shares needn't show which atom is held most loosely.", "A separate calculation of its harmonic spectrum, by frozen waves, found no imaginary mode at its own wavevectors."]}, "run_times": {"this_property": ["Drawing of randomly displaced supercells: 2 s on 4 vCPUs (AMD EPYC).", "r²SCAN+U single point, 50 runs (spin-polarised): from 16 s (78 atoms, 2 k-points) to 98 s (130 atoms, 6 k-points) on 16 vCPUs, summing to 39 min.", "PBEsol+U single point (26 atoms, 30 k-points, spin-polarised): 27 s on 4 vCPUs (AMD EPYC).", "PBEsol+U single point (26 atoms, 108 k-points, spin-polarised): 20 s on 16 vCPUs (AMD EPYC).", "PBEsol+U relaxation (26 atoms, 30 k-points, spin-polarised, 5 steps): 15 s on 16 vCPUs (AMD EPYC).", "PBEsol+U single point with band energies, 3 runs (26 atoms, 108 k-points, spin-polarised): from 23 s (bands at 59 k-points) to 36 s (bands at 63 k-points) on 16 vCPUs (AMD EPYC), summing to 92 s.", "PBEsol+U DFPT permittivity and Born charges with their ground state (26 atoms, 64 k-points, further k-points of its own for the field's response, spin-polarised): 2.9 min on 16 vCPUs (AMD EPYC).", "phono3py and FourPhonon, phonon Boltzmann transport with three-phonon scattering and randomly sampled four-phonon processes, after a fit of force constants to given forces (13 atoms, 729 three-phonon q-points): 4.0 min on 16 vCPUs (AMD EPYC).", "Together these used 13 vCPU-hours."]}}